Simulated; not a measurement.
{"formula": "Cs2Mo3O10", "space_group": "C2/c", "property": "electric field gradients and quadrupole couplings", "method": {"name": "r²SCAN", "program": "dft", "known_error": "In our tests on 74 crystals, 83 quadrupole couplings of various elements lay typically 10% from the measured ones, and within 25% four times in five, though small ones can be far off."}, "notes": ["The gradients are for atoms at rest. Vzz is the tensor's principal value of largest size. A coupling is the size of eQVzz/h, for the isotope's tabulated quadrupole moment Q (Stone, IAEA, INDC(NDS)-0833, 2021). A site's number counts its element's sites in the structure's order.", "The remaining notes are on the crystal's structure and ground state.", "In a wide-gap oxide of Ti, V, Nb, Ta, Mo or W, the gap in r²SCAN is typically 0 to 15% below the measured edge of absorption, by our tests."], "caution": "Some of these results are doubtful; see the notes after them.", "structure": {"cell": {"a": 14.548, "b": 8.536, "c": 9.506, "beta": 97.03}, "sites": [["Cs", "8f", 0.178, 0.0775, 0.1616], ["Mo", "4e", 0, 0.7684, 0.25], ["Mo", "8f", 0.1051, 0.4339, 0.5249], ["O", "8f", 0.0238, 0.4312, 0.904], ["O", "8f", 0.0473, 0.1062, 0.88], ["O", "8f", 0.1159, 0.2934, 0.684], ["O", "8f", 0.1419, 0.3137, 0.3987], ["O", "8f", 0.1927, 0.4355, 0.0789]], "relaxed_in": "r²SCAN", "starting_structure": "a measured one from the Crystallography Open Database"}, "values": {"sites": {"Cs": {"Vzz_1e21_V_per_m2": 3.75, "asymmetry": 0.98, "isotope": "133Cs", "quadrupole_coupling_size_MHz": 0.311, "highest_NQR_line_MHz": 0.06}, "Mo1": {"Vzz_1e21_V_per_m2": 4.89, "asymmetry": 0.85, "isotope": "95Mo", "quadrupole_coupling_size_MHz": 2.6, "highest_NQR_line_MHz": 0.705}, "Mo2": {"Vzz_1e21_V_per_m2": 6.61, "asymmetry": 0.57, "isotope": "95Mo", "quadrupole_coupling_size_MHz": 3.52, "highest_NQR_line_MHz": 0.999}, "O1": {"Vzz_1e21_V_per_m2": -4.12, "asymmetry": 0.8, "Vzz_axis": "at 87° to its shortest bond (to Mo)", "isotope": "17O", "quadrupole_coupling_size_MHz": 2.55, "highest_NQR_line_MHz": 0.698}, "O2": {"Vzz_1e21_V_per_m2": 4.26, "asymmetry": 0.02, "Vzz_axis": "at 87° to its shortest bond (to Mo)", "isotope": "17O", "quadrupole_coupling_size_MHz": 2.64, "highest_NQR_line_MHz": 0.791}, "O3": {"Vzz_1e21_V_per_m2": 3.45, "asymmetry": 0.89, "Vzz_axis": "at 29° to its shortest bond (to Mo)", "isotope": "17O", "quadrupole_coupling_size_MHz": 2.14, "highest_NQR_line_MHz": 0.575}, "O4": {"Vzz_1e21_V_per_m2": 2.77, "asymmetry": 0.97, "Vzz_axis": "at 87° to its shortest bond (to Mo)", "isotope": "17O", "quadrupole_coupling_size_MHz": 1.71, "highest_NQR_line_MHz": 0.456}, "O5": {"Vzz_1e21_V_per_m2": -3.2, "asymmetry": 0.79, "Vzz_axis": "at 89° to its shortest bond (to Mo)", "isotope": "17O", "quadrupole_coupling_size_MHz": 1.98, "highest_NQR_line_MHz": 0.542}}}, "ground_state": {"method": "r²SCAN", "program": "dft", "energy_above_hull_meV_per_atom": 0, "magnetic_order": "none"}, "notes_on_the_results": {"notes": ["By Löwdin's projections, O1's p orbital along the axis of Vzz holds 1.74 electrons, and the two across it 1.62 each on average; O2's p orbital along the axis of Vzz holds 1.49 electrons, and the two across it 1.57 each on average; O3's p orbital along the axis of Vzz holds 1.57 electrons, and the two across it 1.65 each on average. These counts move charge from anions to cations, so they compare only between sites with like neighbours, and to about 0.03 electron. In our tests an imbalance of under 0.2 electron followed the gradient poorly.", "Where the asymmetry is near 1, Vzz's sign and axis say little."]}, "run_times": {"this_property": ["r²SCAN single point with electric field gradients (30 atoms, 72 k-points): 15 s on 16 vCPUs (AMD EPYC).", "r²SCAN single point (30 atoms, 72 k-points): 29 s on 16 vCPUs (AMD EPYC).", "Together these used 12 vCPU-minutes."]}}